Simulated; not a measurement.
{"material": "amorphous Ge₄₃Si₂₇Te₃₀", "family": "selector and phase-change alloys", "design": {"base": "Ge", "second": "Te", "second_percent": 30, "third": "Si", "third_percent": 27, "fourth": null, "fourth_percent": 0}, "nominal_atomic_percent": {"Ge": 43.0, "Si": 27.0, "Te": 30.0}, "method": "A learned potential (a NEP) cooled 6 melts of about 100 atoms (starting temperature 1200 K) at 0.7 K/ps, under 0.3 GPa, and another, PET-MAD, annealed them. r²SCAN+rVV10 then relaxed each glass's atoms and volume at 0 K. The melts were cooled under a load, which was chosen to bring six trial glasses near their measured densities. So fast a quench leaves more disorder than a real glass has, and the composition may really crystallise or unmix. VASP then calculated the cells in r²SCAN+rVV10 at one k-point, without spin. A cell counts as relaxed if no force is over 0.15 eV/Å. A learned potential proposes how the ions follow a strain or a field, and directions in which it slides are pinned. That can leave one cell's modulus a fifth too high. The moduli are Voigt's averages, an upper bound. Neighbours are counted within 0.4 Å of the sum of their covalent radii but not across four-membered rings, and their means are over the atoms. The mean bond length averages each kind of bond's median. The formation energy is from the elements' crystals and molecules, whose runs had their own cutoff and k-meshes, with no correction. The electrons' responses are plain r²SCAN's. The spectrum is of independent electrons on a finer mesh, with the empty bands raised by HSE06's shift. Tauc's line is fitted where α is 100,000 to 400,000 per cm. The index is at 1550 nm, from that spectrum alone. The index leaves out the defects' absorption, below the Tauc gap or under 0.25 eV in r²SCAN. A nearly gapless cell's index can be a fifth from the others'.", "check_against_measurements": {"summary": "Against measurements on chalcogenide films and glasses, this method's mean error, and its root-mean-square error in a change, were: density 3% low and 4% (32 cases, and 1 with no value); Young's modulus 14% low and 20% (32 cases); index 7% high and 11% (18 cases); dielectric constant κ 4% high and 24% (8 cases, and 2 with no value); Tauc gap 22% low and 29% (27 cases). Over amorphous materials of all sorts, they were 1% high and 2% for 50 bond lengths, and 1% high and 13% for 53 coordination numbers. Between like materials the Tauc gap did no better than predicting no change. There were too few cases to judge dielectric constant κ. No formation energy or thermal conductivity was compared.", "properties": {"density": {"bar": "met", "least_change_taken_as_resolved": "10%"}, "Young's modulus": {"bar": "missed, with an error in a change of 20%, against a bar of 13% and 44% for predicting no change", "least_change_taken_as_resolved": "22%"}, "refractive index": {"bar": "missed, with an error in a change of 11%, against a bar of 3.5% and 22% for predicting no change", "least_change_taken_as_resolved": "13%"}, "mean bond length": {"bar": "missed, with an error in a change of 2.7% among films, against a bar of 2% and 22% for predicting no change", "least_change_taken_as_resolved": "4%"}, "mean coordination number": {"bar": "missed, with an error in a change of 13% (15% among films), against a bar of 10% and 69% for predicting no change", "least_change_taken_as_resolved": "17%"}}, "failed": {"Tauc gap, between like materials": "an error in a change of 29%, against a bar of 9% and 24% for predicting no change"}}, "remarks": ["Tauc's line is fitted to the cells' mean r²SCAN spectrum of independent electrons, raised by that much, where α is 100,000 to 400,000 cm⁻¹."], "caution": "Some of these results are doubtful; see the notes after them.", "density_g_per_cm3": {"mean": 4.739, "standard_error": 0.042, "cells": 6}, "youngs_modulus_gpa": {"mean": 51.452, "standard_error": 1.496, "cells": 6}, "refractive_index": {"mean": 4.251, "standard_error": 0.108, "cells": 4}, "static_dielectric_constant": {"mean": 19.039, "standard_error": 0.286, "cells": 2}, "tauc_gap_ev": {"mean": 0.619, "standard_error": 0.063, "cells": 4}, "mean_coordination": {"mean": 3.403, "standard_error": 0.01, "cells": 6}, "mean_bond_length_angstrom": {"mean": 2.512, "standard_error": 0.006, "cells": 6}, "formation_energy_ev_per_atom": {"mean": 0.118, "standard_error": 0.003, "cells": 6}, "reuss_lower_bound_on_youngs_modulus_gpa": 49.543, "neighbours": {"Ge": {"Ge": {"number": 1.767, "median_distance_angstrom": 2.485}, "Si": {"number": 1.085, "median_distance_angstrom": 2.411}, "Te": {"number": 0.961, "median_distance_angstrom": 2.688}}, "Si": {"Ge": {"number": 1.728, "median_distance_angstrom": 2.411}, "Si": {"number": 1.259, "median_distance_angstrom": 2.358}, "Te": {"number": 1.0, "median_distance_angstrom": 2.55}}, "Te": {"Ge": {"number": 1.378, "median_distance_angstrom": 2.688}, "Si": {"number": 0.9, "median_distance_angstrom": 2.55}}}, "spectrum": {"note": "Near and below the gap it includes the defect states that so fast a quench leaves.", "photon_energy_ev": [0.1, 0.6, 1.1, 1.6, 2.1, 2.6, 3.1, 3.6], "epsilon_2": [0.0, 3.498, 4.942, 8.257, 10.895, 13.116, 15.56, 16.939]}, "notes_on_the_results": {"remarks": ["Cell 1 gave no response to a field. Its gap in r²SCAN is under 0.25 eV, which is too narrow for a finite field.", "Cell 4 gave no response to a field. Its ε∞ was very uneven or far too large, as a level in the gap can make it, and is left out.", "Cell 3's response to a field is kept, but is doubtful. Its gap in r²SCAN is under 0.25 eV on the spectrum's finer mesh, and defect levels often inflate such a cell's ε∞, which here is 15.5.", "Where a cell's gap on that mesh is over 0.25 eV, ε∞ is 13.8.", "HSE06's highest filled and lowest empty levels at Γ, which may be a defect's, lie 0.38, 0.89, 0.60, 0.61 eV apart in the cells. It puts the six levels on each side of the gap 0.30 eV further apart, on average, than r²SCAN does.", "The cells' own indices are 4.333, 3.923, 4.363, 4.384, and those cells' mean density is 4.702 g/cm³.", "These cells' mean spectrum absorbs at the index's wavelength (α is about 40,000 cm⁻¹), so that figure is the real part."]}, "run_times": ["melt and quench on a learned NEP in LAMMPS, and an anneal on PET-MAD-S 1.6, 6 runs (100 atoms): 1,235 to 1,450 s each on 4 vCPUs (AMD EPYC).", "r²SCAN+rVV10 relaxation in VASP, 6 runs (100 atoms): 459 to 1,495 s each on 16 vCPUs (AMD EPYC).", "r²SCAN response to a field in VASP, with no result: 116 s on 16 vCPUs (AMD EPYC).", "r²SCAN+rVV10 elastic constants in VASP, 6 runs (100 atoms): 616 to 2,011 s each on 16 vCPUs (AMD EPYC, Intel Xeon).", "HSE06 levels in VASP, 4 runs (100 atoms): 132 to 181 s each on 16 vCPUs (AMD EPYC, Intel Xeon).", "r²SCAN optical spectrum in VASP, 4 runs (100 atoms): 396 to 774 s each on 16 vCPUs (AMD EPYC, Intel Xeon).", "r²SCAN response to a field in VASP, 3 runs (100 atoms): 967 to 3,186 s each on 16 vCPUs (AMD EPYC, Intel Xeon).", "r²SCAN+rVV10 force constants in VASP, 3 runs (100 atoms): 424 to 649 s each on 16 vCPUs (AMD EPYC, Intel Xeon)."]}